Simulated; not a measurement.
{"formula": "VMo3Se8", "space_group": "P-6m2", "property": "dielectric response", "method": {"name": "PBEsol+U (U = 4.38 eV on Mo and 2.4 eV on V) perturbation theory, at 0 K, in its magnetic order", "program": "dft", "known_error": "In our tests of PBEsol on magnetic insulators, nearly all with a U, the electronic permittivity was typically 17% above the measured one (17 crystals, whose mean errors ran from 5 to 40%), and the static one typically 15% off, mostly too high, and at worst by about 43% (19, many measured at room temperature), but no tested crystal was made of layers or chains."}, "notes": ["HSE06, or a U, can also open a gap in a crystal that is really a metal, and an insulator's response then doesn't apply to it.", "The indices and the reflectance, at normal incidence, hold well below the gap and above the vibrations, and the polarisability is by Clausius and Mossotti's relation. A single permittivity is a mean over directions, and the single index and the reflectance follow from the mean electronic permittivity. The principal indices are listed lowest first, and the birefringence is their spread.", "Tensors have x along a and y in the plane of a and b, and a Born tensor is that of the atom at its site's listed position, with a row for each direction of the field. An element's sites are numbered in the structure's order.", "The listed frequencies are harmonic, at Γ and transverse, with each degenerate set given once. Stability away from Γ wasn't calculated.", "The static permittivity is for a cell that keeps its shape, so it leaves out any part from a piezoelectric strain.", "The remaining notes are on the crystal's structure and ground state.", "r²SCAN+rVV10 can give a metal moments that are too large, or that the real one lacks, and can choose the wrong order."], "caution": "Some of these results are doubtful; see the notes after them.", "structure": {"cell": {"a": 3.315, "c": 26.051}, "sites": [["V", "1a", 0, 0, 0], ["Mo", "1d", "1/3", "2/3", 0.5], ["Mo", "2g", 0, 0, 0.2496], ["Se", "2g", 0, 0, 0.4365], ["Se", "2h", "1/3", "2/3", 0.0609], ["Se", "2i", "2/3", "1/3", 0.1862], ["Se", "2i", "2/3", "1/3", 0.3131]], "relaxed_in": "r²SCAN+rVV10", "starting_structure": "a calculated one, made by putting other elements into a structure from the Materials Project or the Crystallography Open Database and relaxing it with the learned potential PET-OMat"}, "values": {"static_permittivity": 17.4, "electronic_permittivity": 17.0, "ionic_permittivity": 0.48, "refractive_index": 4.12, "principal_refractive_indices": [2.848, 4.624, 4.624], "birefringence": 1.775, "reflectance_below_the_gap": 0.371, "electronic_polarisability_Å3_per_formula_unit": 49.2, "static_permittivity_tensor": [[22.1, 0, 0], [0, 22.1, 0], [0, 0, 8.2]], "electronic_permittivity_tensor": [[21.4, 0, 0], [0, 21.4, 0], [0, 0, 8.11]], "born_charges_e": [{"site": "V", "mean": 0.09, "tensor": [[0.04, 0, 0], [0, 0.04, 0], [0, 0, 0.18]]}, {"site": "Mo1", "mean": -1.74, "tensor": [[-2.2, 0, 0], [0, -2.2, 0], [0, 0, -0.83]]}, {"site": "Mo2", "mean": -1.82, "tensor": [[-2.28, 0, 0], [0, -2.28, 0], [0, 0, -0.92]]}, {"site": "Se1", "mean": 0.9, "tensor": [[1.12, 0, 0], [0, 1.12, 0], [0, 0, 0.46]]}, {"site": "Se2", "mean": -0.03, "tensor": [[-0.02, 0, 0], [0, -0.02, 0], [0, 0, -0.06]]}, {"site": "Se3", "mean": 0.9, "tensor": [[1.14, 0, 0], [0, 1.14, 0], [0, 0, 0.41]]}, {"site": "Se4", "mean": 0.89, "tensor": [[1.12, 0, 0], [0, 1.12, 0], [0, 0, 0.43]]}], "infrared_active_frequencies_cm-1": [12, 20, 20, 28, 165, 241, 271, 277, 277, 351, 353, 362], "permittivity_that_each_adds": [0.0, 0.0, 0.0, 0.01, 0.0, 0.0, 0.0, 0.17, 0.27, 0.02, 0.0, 0.0], "other_optical_frequencies_cm-1": [13, 20, 130, 165, 166, 219, 241, 242, 277, 352], "highest_polar_longitudinal_frequency_cm-1": 362}, "ground_state": {"method": "r²SCAN+rVV10", "program": "dft", "energy_above_hull_meV_per_atom": 3, "magnetic_order": "ferromagnetic", "kind_of_order_is_decided_in_this_method": false}, "notes_on_the_results": {"notes": ["In r²SCAN+rVV10 the gap is under 0.3 eV, so the crystal was relaxed again in PBEsol+U, with a U of 4.38 eV on Mo and 2.4 eV on V. These results are for that crystal, and the structure that is given is the one from which it began. The new cell is 1.3% smaller, and its gap on the k-mesh is 0.23 eV.", "The k-mesh may be coarse for the vibrations. It wasn't refined further, since a small error in their forces would change the static permittivity by under 4%.", "The least direct gap is only 0.35 eV in PBEsol+U, whose gaps are usually too narrow, so the electronic permittivity and the figures that grow with it may be too large. In our tests r²SCAN's ε∞ was 7% above measurement in GaAs, but 29% in Cu₂O, whose band edge has d states.", "Of the 0.48 that the ions add to the mean permittivity, 0.27 comes from the vibration at 277 cm⁻¹ (kinetic energy 62% Mo and 38% Se) and 0.17 from that at 277 cm⁻¹ (62% Mo and 38% Se). The polar vibrations' mean frequency, weighted by what each adds and taken over inverse squares, is 279 cm⁻¹. That leaves out those under 277 cm⁻¹, which together add only 0.01.", "The lowest optical vibration's kinetic energy is 72% Se and 18% V, and the highest one's 75% V and 25% Se.", "The lowest frequency is too near zero to tell whether the crystal would distort, since for such a vibration a real one under 20 cm⁻¹ can't be told from an imaginary one.", "The crystal has no gap in r²SCAN+rVV10, and a separate run found one of 0.18 eV in HSE06.", "With so narrow a gap the electronic permittivity can be far off.", "The remaining notes are on the crystal's structure and ground state.", "The magnetic order is undecided, since the lowest states are too close to rank with confidence.", "The V ions lie on a symmetry axis and, by a rough count from the net moment, may have their d level partly filled, and no run started from a Jahn–Teller distortion that alternates from ion to ion. So r²SCAN+rVV10 could have missed a gap that needs such a distortion, or an order of the orbitals or charges.", "The ground state's bands, in r²SCAN+rVV10, touch or overlap only slightly, and that functional can close a real gap."]}, "run_times": {"this_property": ["r²SCAN+U+rVV10 single point, 8 runs (12 atoms, spin-polarised): from 13 s to 39 s (both of those: 36 k-points, light settings) on 4 vCPUs (Intel Xeon), summing to 3.8 min.", "r²SCAN+U+rVV10 search for the lowest filling of the orbitals, 2 runs (12 atoms, 25 k-points, spin-polarised, light settings): 69 to 93 s each on 4 vCPUs (Intel Xeon).", "r²SCAN+U+rVV10 relaxation, 3 runs (12 atoms, spin-polarised): from 14 s (162 k-points, 5 steps) to 37 s (242 k-points, 5 steps) on 16 vCPUs (AMD EPYC), summing to 81 s.", "PBEsol+U single point, 9 runs (12 atoms, spin-polarised): from 12 s (36 k-points, light settings) to 61 s (288 k-points) on 4 vCPUs (Intel Xeon), summing to 4.4 min.", "PBEsol+U search for the lowest filling of the orbitals, 2 runs (12 atoms, 25 k-points, spin-polarised, light settings): 53 s to 2.8 min each on 4 vCPUs (Intel Xeon).", "PBEsol+U relaxation, 2 runs (12 atoms, spin-polarised): 13 s (242 k-points, 2 steps) and 20 s (162 k-points, 7 steps) on 16 vCPUs (AMD EPYC).", "PBEsol+U single point with band energies (12 atoms, 242 k-points, bands at 66 k-points, spin-polarised): 14 s on 16 vCPUs (AMD EPYC).", "PBEsol+U single point with band energies, 2 runs (12 atoms, 242 k-points, spin-polarised): 71 s (bands at 21 k-points) and 86 s (bands at 8 k-points) on 4 vCPUs (Intel Xeon).", "PBEsol+U DFPT Γ-point phonons, permittivity and Born charges with their ground state (12 atoms, 242 k-points, 392-point k-mesh for the density and further k-points of its own for the field's response, spin-polarised): 4.0 min on 32 vCPUs (Intel Xeon).", "Together these used 3.8 vCPU-hours."]}}